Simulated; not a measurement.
{"formula": "KNdP4O12", "space_group": "P2_1", "property": "relaxed structure and formation energy", "method": {"name": "r²SCAN", "program": "our DFT code", "known_error": "On compounds of trivalent lanthanides with 4f in the core in our tests, it missed measured volumes by 1.5% and five formation enthalpies by 0.1 eV per atom on average. Its competing phases and elements may have used any of our builds. Put on one zero, their energies agreed within 0.13 meV per atom in nine of ten, but about one magnetic run in fifty ended in another state."}, "notes": ["A learned potential took the relaxation's first steps, and DFT finished it. No distortion of lower symmetry was looked for, except any that an order of spins or orbitals brings, so the crystal may be unstable against one.", "The hull is built from a list of measured and predicted phases of these elements, in the same method. Most of those were relaxed by a learned potential and then loosely by DFT, which in a few left the potential's cell as it was.", "A label such as P1 counts that element's sites, in the structure's order.", "The formation energy is relative to bcc K, double hcp Nd, black P (measured enthalpies usually start from red P or else from white P, which lies higher) and O₂ molecules.", "Nd is calculated as trivalent, with its 4f electrons held in the core, so their moment and levels are left out. Its PAW file is pslibrary's, regenerated with an added f projector that was set by agreement with VASP.", "Holding 4f in the core leaves false steps in formation energy from one lanthanide to the next. In our tests against measurement, and relative to La₂O₃, the sesquioxides in plain r²SCAN are bound too weakly by 0.4 eV for each Pr, 0.25 for Nd and 0.1 for Sm, and too strongly by up to 0.1 for Tb to Er and 0.2 for Tm. Gd's and Lu's, with 4f in the valence, are 0.15 and 0.2 too weak on that scale. The steps are smaller in alloys. The energy above the hull mostly cancels these steps. A frozen 4f shell overstates the lanthanides' contraction. In our r²SCAN tests against measured cells, insulators' volumes were typically 2% too large with Pr or Nd and 1 to 2% too small with Dy to Tm, against 0.5% too large with Y, La or Lu.", "The gap in r²SCAN is usually too narrow, but the 4f levels that are left out, above all Pr's and Tb's, can really lie inside a wide gap, and make the real one narrower still."], "structure": {"cell": {"a": 7.301, "b": 8.473, "c": 8.022, "beta": 91.95}, "sites": [["K", "2a", 0.2305, 0.0117, 0.2798], ["Nd", "2a", 0.2649, 0.6967, 0.7572], ["P", "2a", 0.0659, 0.0732, 0.901], ["P", "2a", 0.121, 0.4435, 0.3973], ["P", "2a", 0.3979, 0.2755, 0.8963], ["P", "2a", 0.501, 0.5486, 0.3803], ["O", "2a", 0.0365, 0.2896, 0.3501], ["O", "2a", 0.0424, 0.5793, 0.2753], ["O", "2a", 0.0648, 0.604, 0.9641], ["O", "2a", 0.1099, 0.501, 0.5716], ["O", "2a", 0.1841, 0.9316, 0.9258], ["O", "2a", 0.1871, 0.228, 0.874], ["O", "2a", 0.331, 0.9488, 0.6127], ["O", "2a", 0.3298, 0.4353, 0.3448], ["O", "2a", 0.4162, 0.4356, 0.823], ["O", "2a", 0.4622, 0.2458, 0.0718], ["O", "2a", 0.4696, 0.6499, 0.5285], ["O", "2a", 0.4914, 0.652, 0.2144]], "relaxed_in": "r²SCAN", "before_relaxation": {"source": "a measured one from the Crystallography Open Database", "space_group": "P2_1", "cell": {"a": 7.286, "b": 8.442, "c": 8.034, "beta": 92.17}, "sites": [["K", "2a", 0.2268, 0, 0.2808], ["Nd", "2a", 0.2651, 0.6957, 0.7578], ["P", "2a", 0.0658, 0.0737, 0.9021], ["P", "2a", 0.122, 0.4422, 0.3959], ["P", "2a", 0.3969, 0.2761, 0.8963], ["P", "2a", 0.4994, 0.547, 0.3804], ["O", "2a", 0.0377, 0.2898, 0.3448], ["O", "2a", 0.0392, 0.5801, 0.2737], ["O", "2a", 0.0687, 0.5984, 0.9666], ["O", "2a", 0.1142, 0.5015, 0.5723], ["O", "2a", 0.183, 0.9294, 0.9297], ["O", "2a", 0.1881, 0.2265, 0.8761], ["O", "2a", 0.3294, 0.9485, 0.6153], ["O", "2a", 0.3313, 0.4338, 0.3448], ["O", "2a", 0.4153, 0.4358, 0.8266], ["O", "2a", 0.4635, 0.2432, 0.068], ["O", "2a", 0.4734, 0.6529, 0.5286], ["O", "2a", 0.4895, 0.6529, 0.2155]]}}, "values": {"formation_energy_eV_per_atom": -2.655, "energy_above_hull_meV_per_atom": 0, "band_gap_eV": 6.23, "gap_is_direct": false, "least_direct_gap_eV": 6.25, "density_g_per_cm3": 3.34, "volume_Å3_per_atom": 13.78, "magnetic_order_without_4f_moments": "none", "dimensions_of_bonding": 3, "is_polar": true, "nearest_neighbours_Å": {"P–O": 1.49, "Nd–O": 2.38, "K–O": 2.79}, "neighbours": {"K": "8 O at 2.79 to 3.13 Å [3 more O at 3.64 to 3.74 Å]", "Nd": "8 O at 2.38 to 2.52 Å", "P1, P2, P3 and P4": "4 O at 1.49 to 1.61 Å", "O1, O3, O4, O5, O7, O9, O10 and O11": "1 P at 1.49 Å, 1 Nd at 2.38 to 2.52 Å and 1 K at 2.79 to 3.13 Å", "O2, O6, O8 and O12": "2 P at 1.59 to 1.61 Å (132 to 144° apart)"}, "shortest_distances_of_other_pairs_Å": {"K–P": 3.27, "K–Nd": 3.94}, "lowest_mixture_of_other_formulas": [{"formula": "K2NdP5O15", "space_group": "Cc", "share_of_atoms": 0.639, "formation_energy_eV_per_atom": -2.606, "structure_is_from": "the Materials Project"}, {"formula": "NdP3O9", "space_group": "C222_1", "share_of_atoms": 0.361, "formation_energy_eV_per_atom": -2.713, "structure_is_from": "the Materials Project"}], "energy_above_that_mixture_meV_per_atom": -11}, "measured": ["Measured at an unlisted temperature: a = 7.286 Å, b = 8.442 Å, c = 8.034 Å and β = 92.17° (Chemistry of Materials 18, 221, 2006; COD 4002421). The relaxed volume is 0.4% larger. In the measured cell, the relaxed fractional coordinates put every atom within 0.10 Å of its measured place.", "Measured: density 3.38 g/cm³ (monoclinic, from lattice constants).", "Measured: volume 13.72 Å³/atom (diffraction)."], "notes_on_the_results": {"notes": ["Through its 8 O, Nd shares corners with 8 P. Through its 4 O, each P shares corners with 2 Nd and 2 P (P–O–P 132 to 144°). That count leaves out K.", "Another structure of this formula, a measured one (COD 1530300) in space group C2/c, lies 1 meV per atom above the crystal, which counts as a tie, and has nearly the same volume.", "The relaxed crystal is itself among the listed phases, one from the Materials Project, and the Materials Project or the COD lists a sample in its space group.", "No moments survive from a start with parallel spins.", "The band gap is indirect, from the zone-boundary point k = (0.5, 0, −0.5) to Γ. The least direct gap lies at Γ. Here k is in the reciprocal axes of the conventional cell."]}, "run_times": {"relaxation_and_ground_state": ["The learned potential PET-OMat, first guess at the structure, which DFT may not use (36 atoms): 21 s on 4 vCPUs (AMD EPYC).", "Our DFT code, r²SCAN single point, 2 runs (36 atoms): 21 s (3×3×3 k-mesh, spin-polarised) and 39 s (90 k-points) on 16 vCPUs (AMD EPYC).", "Our DFT code, r²SCAN relaxation (36 atoms, 3×3×3 k-mesh, 8 steps): 25 s on 16 vCPUs (AMD EPYC).", "Our DFT code, r²SCAN single point with band energies, 2 runs (36 atoms, 24 k-points): 16 s (bands at 11 k-points) and 36 s (bands at 65 k-points) on 16 vCPUs (AMD EPYC).", "Together these used 38 vCPU-minutes."]}}